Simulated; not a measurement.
{"formula": "RbYCo2Cl8", "space_group": "C2/m", "property": "band gap", "method": {"name": "HSE06, without phonons or spin–orbit coupling", "program": "dft", "known_error": "In our tests on 44 magnetic insulators of 3d metals, HSE06 missed the measured gap, mostly an edge of absorption, by 0.7 eV on average, and was usually too wide."}, "notes": ["Excitations within a partly filled d shell can absorb light far below this gap.", "Coordinates of k are in the reciprocal axes of the conventional cell.", "The remaining notes are on the crystal's structure and ground state.", "r²SCAN+U+rVV10 can choose the wrong magnetic order, or give one to a crystal that really has none."], "structure": {"cell": {"a": 10.193, "b": 7.244, "c": 9.358, "beta": 99.3}, "sites": [["Rb", "2a", 0, 0, 0], ["Y", "2c", 0, 0, 0.5], ["Co", "4i", 0.3955, 0, 0.7219], ["Cl", "4i", 0.2571, 0, 0.5014], ["Cl", "4i", 0.3165, 0, 0.9278], ["Cl", "8j", 0.033, 0.2483, 0.7106]], "relaxed_in": "r²SCAN+U+rVV10 (U = 2.3 eV on Co)", "starting_structure": "a calculated one from the Alexandria database"}, "values": {"band_gap_eV": 4.37, "gap_type": "direct", "valence_top_at": "zone-boundary point k = (0, 0, 0.5)", "conduction_bottom_at": "zone-boundary point k = (0, 0, 0.5)", "least_direct_gap_eV": 4.37, "sizes_of_the_largest_moments_within_atomic_spheres_μB": {"Co": 2.58}}, "ground_state": {"method": "r²SCAN+U+rVV10", "program": "dft", "energy_above_hull_meV_per_atom": 86, "band_gap_eV": 3.27, "magnetic_order": "antiferromagnetic"}, "run_times": {"this_property": ["HSE06 single point with band energies (12 atoms, 18 k-points, bands at 7 k-points, spin-polarised): 51 s on 16 vCPUs (Intel Xeon)."]}}